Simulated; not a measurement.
{"material": "amorphous SiO₂/largely crystalline HfO₂ with an oxide layer of 75% Sc and 25% Ba", "family": "dipole layers between amorphous silica and largely crystalline hafnia", "design": {"dopant": "Ba", "codopant": "Sc", "share": 75}, "added_cations_1e14_per_cm2": {"Ba": 1.81, "Sc": 5.44}, "method": "Learned potentials made this structure. NEP89 quenched the two films, and PET-MAD relaxed them, and then, with every mass set to 25 u, melted the middle of the stack at 5000 K, held it at 3200 K for 4.5 ps, cooled it to 1400 K in 9 ps and then to 100 K, and relaxed it. r²SCAN at 500 eV (PAW, Γ point, dipole correction) then relaxed it for up to 12 steps, towards 0.12 eV/Å. Atoms tagged 0 stayed where the potentials put them, and those tagged 2 moved as one body. The undoped stacks' and crystalline oxides' values were calculated beforehand in the DFT code, with the same PAW files. A threshold shift is the vacuum step of a blank, which is the same stack with a layer of HfO₂, less this stack's.", "check_against_measurements": "This method missed its check: for six elements, differences between mean shifts were 0.32 V off, where 0.25 was allowed and predicting no change gives 0.44. That supports a large change's direction, and not its size. The other quantities are unchecked. No measured shift was compared for Ba. Measured with Sc alone, in other stacks: −0.05 V for a whole film of its oxide, with fixed charge taken out (Adachi et al., ECS Transactions 11(4), 157, 2007).", "limits": "There is no silicon channel, gate metal or fixed charge, and the layer was put at the interface by hand. The potentials have no explicit long-range electrostatics. PET-MAD's energies favour large dipoles more than r²SCAN's do, so it probably exaggerates differences between layers. The slab's free faces can set its gap. The melt's height is fixed by an assumed volume for each oxide, which the added thickness mostly repeats.", "note": "This is one small glass. Its step scatters from glass to glass by 0.6 to 1.2 V, depending on the layer, so only the mean of many is a prediction. A state's shares are as the DFT code divides it among the atoms, and another division would give other shares.", "zero_of_the_shifts": "The blank only adds HfO₂ to HfO₂, which should shift nothing, yet its vacuum step lies 0.26 ± 0.05 V from that of the stack with no layer, for an unknown cause. So the zero of these shifts is unsure by about that much, and those from the blank were mostly more negative than the measured ones.", "threshold_shift_of_all_cells_V": {"mean": -0.555, "standard_error": 0.081, "cells": 128, "mean_from_the_stack_with_no_layer": -0.291}, "r2SCAN": {"vacuum_step_hafnia_less_silica_eV": -0.857, "slab_gap_eV": 4.492, "highest_filled_state_shares": {"Si": 0.0, "O": 0.95, "Hf": 0.05, "Ba": 0.0, "Sc": 0.0}, "lowest_empty_state_shares": {"Si": 0.0, "O": 0.39, "Hf": 0.51, "Ba": 0.0, "Sc": 0.1}, "threshold_shift_V": -0.984, "largest_force_left_eV_per_angstrom": 0.119, "dopants": {"Ba": {"effective_coordination_number": 5.18, "oxygen_bond_angstrom": 2.667, "share_of_its_oxygens_on_Si": 0.82, "share_of_its_oxygens_on_Hf": 0.36}, "Sc": {"effective_coordination_number": 4.61, "oxygen_bond_angstrom": 2.056, "share_of_its_oxygens_on_Si": 0.5, "share_of_its_oxygens_on_Hf": 0.54}}, "Si_O_Si_bridges": 38, "oxygens_on_one_Si": 20, "O_O_bonds": 0}, "structure_from_the_learned_potentials": {"cell_angstrom": [10.5, 10.5, 29.0], "elements": "Si O O O O Si Si O O O Si O Si O O Si Si O Si Si O O O O O O O Si O O Si O O O O O O O Si O Si Si O O Si O Si O O O O Si O O O O Si O O O Si O O Si O O Si O O Si Si Si O O O O Hf O O Hf Hf O O O O O Hf O O O O O Hf O O O Hf O O O O O O Hf O O Hf Hf Hf O O O O O Hf O O Hf Hf Hf O O Hf O O Hf O O O O Hf Hf O O Hf O Hf O Hf Hf O Hf Hf O O O O Ba Sc O O O Sc Sc Ba O Sc O O Sc Sc O O", "tags": "1111101001001000110101010100110100111100100110101001001000011110010110111121112112111211121211222122111121221212211111122222212121221122221222221111111111111111111", "positions_angstrom": [[10.492, 4.88, 10.65], [8.52, 8.401, 10.229], [3.209, 10.363, 11.723], [9.541, 1.108, 15.871], [5.357, 8.944, 14.007], [1.683, 9.349, 5.907], [9.083, 7.084, 9.526], [3.358, 4.165, 8.503], [4.925, 0.256, 5.665], [6.974, 9.49, 16.324], [9.61, 0.079, 6.092], [5.833, 0.377, 8.132], [6.272, 3.584, 11.803], [0.012, 7.313, 8.784], [5.95, 8.423, 5.335], [5.747, 9.278, 8.402], [8.531, 2.764, 9.902], [4.951, 3.86, 14.552], [7.364, 8.308, 6.18], [5.577, 2.354, 14.402], [2.105, 6.207, 7.751], [5.883, 6.29, 13.815], [8.967, 1.576, 5.914], [0.094, 4.051, 12.005], [4.511, 8.769, 7.456], [5.336, 8.723, 9.882], [7.072, 8.589, 7.763], [4.584, 9.181, 5.862], [9.277, 1.912, 11.118], [7.388, 4.609, 12.414], [1.116, 0.447, 8.212], [4.868, 4.327, 11.709], [8.209, 4.13, 6.604], [3.106, 8.949, 5.184], [9.098, 10.473, 18.141], [3.808, 7.45, 11.86], [6.995, 2.978, 10.462], [6.14, 2.28, 12.842], [8.014, 2.541, 6.836], [8.266, 6.064, 8.504], [0.117, 2.137, 15.306], [0.682, 6.831, 7.379], [0.907, 7.991, 6.301], [1.367, 1.753, 11.715], [4.23, 8.363, 14.981], [1.533, 2.036, 8.197], [10.478, 2.444, 12.162], [8.243, 2.182, 8.408], [1.504, 5.189, 10.135], [2.145, 10.183, 7.219], [6.48, 2.259, 6.428], [2.358, 0.857, 10.789], [10.131, 0.107, 7.649], [10.202, 5.732, 6.723], [3.165, 7.22, 14.396], [7.892, 6.78, 6.01], [8.597, 5.654, 6.954], [3.987, 2.076, 7.237], [8.492, 9.428, 5.772], [6.779, 2.083, 15.426], [6.921, 6.164, 12.574], [3.95, 6.398, 9.548], [9.594, 3.971, 9.625], [5.31, 1.259, 6.869], [0.48, 10.253, 5.213], [3.375, 1.81, 9.881], [3.064, 2.584, 8.435], [1.387, 0.011, 9.749], [4.241, 1.482, 14.665], [2.675, 5.5, 9.07], [4.802, 7.277, 10.594], [9.461, 6.859, 16.677], [0.388, 7.953, 19.956], [3.621, 2.559, 16.99], [1.987, 9.296, 22.002], [9.53, 7.957, 17.854], [3.238, 0.625, 16.495], [0.713, 8.605, 12.513], [8.986, 9.296, 22.001], [2.271, 7.065, 19.647], [5.604, 6.257, 19.698], [3.738, 8.97, 23.815], [4.798, 0.07, 17.771], [4.223, 7.741, 19.241], [0.291, 0.359, 20.111], [1.983, 1.323, 21.801], [3.48, 4.13, 18.344], [1.978, 8.155, 17.835], [5.313, 4.952, 18.212], [5.486, 4.044, 22.001], [7.024, 1.691, 18.326], [8.987, 4.048, 22.004], [2.276, 6.785, 16.407], [2.481, 4.498, 13.628], [3.736, 1.277, 23.755], [0.236, 6.529, 23.765], [3.738, 10.408, 22.284], [1.886, 5.655, 18.224], [7.237, 6.528, 23.76], [1.988, 4.047, 21.999], [6.937, 7.56, 18.864], [3.094, 9.526, 15.201], [3.705, 0.068, 20.198], [5.406, 1.082, 19.532], [0.239, 3.718, 23.814], [7.112, 0.101, 20.24], [5.486, 7.823, 23.391], [0.236, 10.41, 22.285], [9.051, 6.722, 19.634], [7.235, 3.718, 23.816], [1.675, 3.138, 18.969], [0.236, 8.971, 23.814], [8.984, 1.324, 21.804], [1.865, 0.379, 17.944], [2.981, 3.359, 15.09], [7.421, 5.455, 20.222], [9.352, 2.876, 18.937], [0.089, 4.139, 18.24], [8.797, 1.162, 19.652], [8.986, 7.824, 23.391], [8.988, 6.575, 21.807], [3.738, 6.527, 23.763], [5.486, 2.572, 23.39], [5.484, 1.323, 21.804], [0.236, 1.277, 23.757], [2.174, 1.348, 19.712], [7.235, 8.969, 23.815], [8.111, 9.614, 13.25], [5.484, 6.571, 21.807], [4.062, 2.552, 19.59], [8.987, 2.572, 23.39], [1.986, 7.825, 23.394], [8.216, 6.985, 15.704], [10.444, 5.308, 20.038], [0.237, 5.162, 22.292], [5.488, 9.294, 21.998], [3.738, 5.161, 22.289], [7.237, 1.276, 23.761], [7.783, 0.744, 16.682], [7.237, 5.16, 22.289], [1.985, 6.575, 21.81], [1.987, 2.572, 23.386], [7.238, 10.41, 22.287], [3.736, 3.718, 23.814], [10.183, 2.263, 13.725], [9.619, 6.229, 10.848], [9.143, 5.573, 17.709], [6.798, 4.843, 16.19], [5.642, 8.683, 17.83], [1.7, 1.653, 15.283], [8.162, 7.071, 13.003], [3.161, 4.958, 16.324], [9.303, 8.456, 12.122], [0.354, 9.381, 18.488], [6.06, 10.393, 11.875], [3.621, 5.382, 20.163], [7.287, 8.377, 14.523], [6.213, 6.688, 11.165], [0.386, 6.679, 15.92], [2.514, 8.797, 12.823], [4.024, 5.539, 13.116], [4.638, 7.678, 16.393], [0.219, 3.491, 16.235]]}, "structure_after_r2SCAN": {"cell_angstrom": [10.5, 10.5, 29.0], "elements": "Si O O O O Si Si O O O Si O Si O O Si Si O Si Si O O O O O O O Si O O Si O O O O O O O Si O Si Si O O Si O Si O O O O Si O O O O Si O O O Si O O Si O O Si O O Si Si Si O O O O Hf O O Hf Hf O O O O O Hf O O O O O Hf O O O Hf O O O O O O Hf O O Hf Hf Hf O O O O O Hf O O Hf Hf Hf O O Hf O O Hf O O O O Hf Hf O O Hf O Hf O Hf Hf O Hf Hf O O O O Ba Sc O O O Sc Sc Ba O Sc O O Sc Sc O O", "tags": "1111101001001000110101010100110100111100100110101001001000011110010110111121112112111211121211222122111121221212211111122222212121221122221222221111111111111111111", "positions_angstrom": [[10.489, 4.902, 10.639], [8.509, 8.421, 10.192], [3.19, 10.384, 11.72], [9.538, 1.115, 15.824], [5.318, 8.977, 13.95], [1.683, 9.349, 5.907], [9.078, 7.093, 9.52], [3.358, 4.165, 8.503], [4.925, 0.256, 5.665], [6.948, 9.553, 16.267], [9.61, 0.079, 6.092], [5.833, 0.377, 8.132], [6.292, 3.648, 11.778], [0.012, 7.313, 8.784], [5.95, 8.423, 5.335], [5.747, 9.278, 8.402], [8.54, 2.792, 9.884], [4.945, 3.92, 14.538], [7.364, 8.308, 6.18], [5.577, 2.417, 14.374], [2.105, 6.207, 7.751], [5.893, 6.344, 13.792], [8.967, 1.576, 5.914], [0.073, 4.075, 11.992], [4.511, 8.769, 7.456], [5.319, 8.74, 9.876], [7.072, 8.589, 7.763], [4.584, 9.181, 5.862], [9.28, 1.932, 11.091], [7.406, 4.67, 12.395], [1.116, 0.447, 8.212], [4.887, 4.384, 11.674], [8.209, 4.13, 6.604], [3.106, 8.949, 5.184], [9.088, 10.531, 18.096], [3.79, 7.471, 11.83], [7.014, 3.046, 10.438], [6.147, 2.353, 12.818], [8.014, 2.541, 6.836], [8.266, 6.064, 8.504], [0.11, 2.157, 15.272], [0.682, 6.831, 7.379], [0.907, 7.991, 6.301], [1.362, 1.79, 11.689], [4.197, 8.407, 14.933], [1.533, 2.036, 8.197], [10.469, 2.47, 12.14], [8.243, 2.182, 8.408], [1.506, 5.209, 10.138], [2.145, 10.183, 7.219], [6.48, 2.259, 6.428], [2.344, 0.873, 10.781], [10.131, 0.107, 7.649], [10.202, 5.732, 6.723], [3.141, 7.254, 14.351], [7.892, 6.78, 6.01], [8.597, 5.654, 6.954], [3.987, 2.076, 7.237], [8.492, 9.428, 5.772], [6.786, 2.153, 15.394], [6.933, 6.223, 12.555], [3.953, 6.402, 9.537], [9.613, 3.989, 9.598], [5.31, 1.259, 6.869], [0.48, 10.253, 5.213], [3.375, 1.812, 9.878], [3.064, 2.584, 8.435], [1.382, 0.014, 9.748], [4.253, 1.523, 14.615], [2.675, 5.5, 9.07], [4.794, 7.292, 10.581], [9.447, 6.92, 16.626], [0.378, 8.019, 19.917], [3.611, 2.601, 16.936], [1.979, 9.359, 21.946], [9.518, 8.007, 17.81], [3.236, 0.667, 16.459], [0.676, 8.7, 12.49], [8.977, 9.359, 21.945], [2.257, 7.12, 19.599], [5.589, 6.305, 19.638], [3.729, 9.033, 23.759], [4.789, 0.124, 17.723], [4.212, 7.796, 19.186], [0.278, 0.422, 20.058], [1.975, 1.386, 21.745], [3.468, 4.183, 18.283], [1.96, 8.207, 17.788], [5.29, 5.02, 18.136], [5.478, 4.107, 21.945], [7.015, 1.746, 18.277], [8.979, 4.111, 21.948], [2.249, 6.834, 16.368], [2.486, 4.518, 13.558], [3.728, 1.34, 23.699], [0.227, 6.592, 23.709], [3.73, 10.472, 22.228], [1.875, 5.718, 18.174], [7.228, 6.591, 23.704], [1.979, 4.111, 21.943], [6.92, 7.602, 18.79], [3.064, 9.572, 15.148], [3.697, 0.133, 20.139], [5.395, 1.146, 19.486], [0.231, 3.781, 23.758], [7.101, 0.154, 20.184], [5.478, 7.887, 23.335], [0.227, 10.474, 22.229], [9.042, 6.776, 19.586], [7.227, 3.781, 23.76], [1.667, 3.196, 18.915], [0.227, 9.035, 23.758], [8.976, 1.387, 21.748], [1.856, 0.437, 17.901], [2.966, 3.398, 15.036], [7.41, 5.515, 20.161], [9.32, 2.946, 18.89], [0.077, 4.181, 18.198], [8.784, 1.221, 19.6], [8.977, 7.887, 23.335], [8.979, 6.638, 21.751], [3.73, 6.591, 23.707], [5.478, 2.635, 23.334], [5.476, 1.386, 21.748], [0.228, 1.341, 23.701], [2.163, 1.408, 19.661], [7.226, 9.032, 23.759], [8.042, 9.688, 13.19], [5.476, 6.634, 21.751], [4.056, 2.611, 19.526], [8.978, 2.636, 23.334], [1.977, 7.888, 23.338], [8.197, 7.051, 15.66], [10.44, 5.365, 19.974], [0.228, 5.226, 22.236], [5.479, 9.357, 21.943], [3.729, 5.225, 22.233], [7.229, 1.34, 23.705], [7.771, 0.79, 16.639], [7.229, 5.223, 22.233], [1.977, 6.638, 21.754], [1.978, 2.636, 23.331], [7.229, 10.474, 22.231], [3.728, 3.782, 23.758], [10.172, 2.281, 13.697], [9.614, 6.244, 10.838], [9.141, 5.622, 17.64], [6.83, 4.887, 16.158], [5.623, 8.732, 17.781], [1.693, 1.686, 15.24], [8.164, 7.147, 12.962], [3.103, 4.995, 16.267], [9.271, 8.561, 12.08], [0.343, 9.444, 18.441], [5.966, 10.463, 11.858], [3.612, 5.438, 20.104], [7.252, 8.434, 14.48], [6.212, 6.729, 11.15], [0.368, 6.75, 15.859], [2.48, 8.819, 12.802], [4.028, 5.581, 13.086], [4.613, 7.737, 16.345], [0.19, 3.515, 16.194]]}, "run_times": ["melt and quench of 2 cells with the learned potential PET-MAD, 64 runs (163 atoms): 2,089 to 5,390 s each on 4 vCPUs (AMD EPYC, Intel Xeon).", "r²SCAN relaxation, 128 runs (163 atoms): 116 to 1,160 s each on 16 vCPUs (AMD EPYC, Intel Xeon).", "HSE06 single point, 4 runs (163 atoms): 442 to 1,558 s each on 16 vCPUs (AMD EPYC, Intel Xeon)."]}